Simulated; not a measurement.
{"formula": "Li4TaNb3O12", "space_group": "R3", "property": "point defect", "of": {"defect": "Ti on Nb's site", "site": ["Nb", "3a", 0, 0, 0.8577]}, "method": {"name": "r²SCAN supercell at one k-point, searched from several starting structures in PBEsol, relaxed in VASP, given its energies by single points in our DFT code, corrected for its size, and set against HSE06's band edges, with VASP's changes of energy in a larger supercell of 220 atoms", "program": "VASP 6.6.1 for the supercells' structures, with our DFT code for their energies, our DFT code for the band edges and the permittivity, and pydefect 0.10.1 for the correction", "known_error": "Twenty-four acceptors' levels were 0.26 eV from measured ones on average, and mostly too deep; formation energies were 0.5 eV off for Schottky and Frenkel pairs, nearly all in halides, and a like calculation of neutral oxygen vacancies was 0.8 eV off; those tests had no larger supercell, with which 21 acceptors' error fell from 0.22 to 0.16 eV. All those tests but the oxygen vacancies' had VASP's energies for the supercells, and not our DFT code's. The cells weren't relaxed again in our DFT code, which would usually change the energies only slightly. A capture's relaxation and emission peak are more sensitive to that."}, "notes": ["Where Ti has a partly filled d or f shell, its levels are less sure, since r²SCAN misplaces such a shell.", "The remaining notes are on the crystal's structure and ground state.", "In a wide-gap oxide of Ti, V, Nb, Ta, Mo or W, the gap in r²SCAN is typically 0 to 15% below the measured edge of absorption, by our tests."], "caution": "Some of these results are doubtful; see the notes after them.", "structure": {"cell": {"a": 5.137, "c": 27.725}, "sites": [["Li", "3a", 0, 0, 0], ["Li", "3a", 0, 0, 0.248], ["Li", "3a", 0, 0, 0.4984], ["Li", "3a", 0, 0, 0.7486], ["Ta", "3a", 0, 0, 0.3573], ["Nb", "3a", 0, 0, 0.1076], ["Nb", "3a", 0, 0, 0.6077], ["Nb", "3a", 0, 0, 0.8577], ["O", "9b", 0.0099, 0.3783, 0.4732], ["O", "9b", 0.0105, 0.6318, 0.723], ["O", "9b", 0.0101, 0.6316, 0.2232], ["O", "9b", 0.0108, 0.3799, 0.9732]], "relaxed_in": "r²SCAN", "starting_structure": "an ordered model of a disordered alloy, made by putting other elements into a structure from the Materials Project or the Crystallography Open Database and relaxing it with the learned potential PET-OMat"}, "values": {"host_band_gap_eV": 5.03, "stable_charges": null, "transition_levels": [{"charges": "+3/+2", "above_valence_band_eV": 1.07, "below_conduction_band_eV": 3.96}, {"charges": "+2/+1", "above_valence_band_eV": null, "below_conduction_band_eV": null}, {"charges": "+1/-1", "above_valence_band_eV": null, "below_conduction_band_eV": null}], "formation_energy_with_fermi_level_at_valence_band_top_eV": {"+3": -1.93, "+2": -0.86, "+1": null, "0": 1.99, "-1": 3.02}, "formation_energy_with_fermi_level_in_mid_gap_eV": 0.51, "growth_for_these_energies": {"favours_the_defect": "most", "chemical_potentials_from_elements_at_0_K_eV": {"Ti": -7.78, "Nb": -7.61}, "in_equilibrium_with": ["O₂ gas at 1000 K and 1 bar", "solid LiTaO₃ from the Materials Project", "solid TiO₂ from the Materials Project", "solid Li₂TiO₃ from the Materials Project"]}, "unpaired_electrons": {"+3": 0, "+2": 1, "+1": 0, "-1": 0}, "capture_of_a_carrier": {"charge_before": 0, "captures": "electron", "zero_phonon_line_eV": 4.0, "relaxation_energy_eV": 1.32, "mean_phonon_energy_meV": 57, "huang_rhys_factor": null, "classical_barrier_to_nonradiative_capture_eV": null, "emission_peak_if_radiative_eV": 2.68, "emission_width_at_300_K_eV": 0.72}}, "ground_state": {"method": "r²SCAN", "program": "our DFT code", "energy_above_hull_meV_per_atom": 1, "magnetic_order": "none"}, "notes_on_the_results": {"notes": ["Charges from +3 to −1 were calculated, in a supercell of 80 atoms whose images lie 10.3 Å apart. There, at one mean-value k-point, away from Γ, VASP relaxed 87 defect structures with PBEsol, and then, with r²SCAN, the best at each charge that the defect held. A relaxation stops, often at its first step in the second functional, once it is predicted to gain under 4 meV more in the first or 8 meV in the second, and that gain is counted. One that runs out of steps may have up to 50 meV left. The size correction (after Kumagai and Oba) uses a static permittivity of 26 to 41 by axis. Each of three sites of Nb had its own search through the charges. The numbers here are for the site Nb3, on which the defect costs least in r²SCAN, to within 0.05 eV, at a charge of +2.", "Aligned by the mean electrostatic potential, HSE06's valence-band top lies 0.72 eV below r²SCAN's, and its conduction-band bottom 0.37 eV above r²SCAN's, whose gap is 3.94 eV with the supercell's settings. These values leave out spin–orbit coupling, which narrows the ground state's gap by 0.05 eV. Unless it is said below, a deep level stays put while those edges move, so its depth changes by that edge's shift.", "The formation energies and levels are from single points in our DFT code with r²SCAN, at the same k-point, on the structures that VASP relaxed: the perfect cell's and the defect's at charges of +3, +2, +1, 0 and −1. The elements' energies are our DFT code's too, as the chemical potentials are. The structures, the spins, the orbitals that decide which states count, the changes in the larger supercell and the relaxation that follows a capture are VASP's. So are r²SCAN's own gap and band edges above, and the energy by which the perfect crystal traps a carrier, which therefore compares only roughly with the energies here. Any other structure's energy is VASP's, plus the two codes' difference at the nearest of those charges.", "With r²SCAN, VASP also relaxed the states that are stable or nearly so in a larger supercell, of 220 atoms whose images lie 13.6 Å apart, and corrected them likewise. That changed their energies by +0.22 eV at +3, +0.12 eV at +2, +0.08 eV at +1, −0.01 eV at 0 and +0.02 eV at −1. The results include those changes, while the structures, the relaxation that follows a capture and any other state's energy are the first cell's. Counting from the valence-band top, the first cell alone gave (+3/+2) at 1.18 eV; (+2/−1) at 1.33 eV. Not all of that is settled. A still larger cell might move (+3/+2) by up to as much again, either way.", "At a charge of −1, it has 6 O at 1.86 to 2.11 Å, where Nb had 6 O at 1.89 to 2.12 Å. At a charge of +2, with one unpaired electron and 83% of the atoms' spin on two O, it has 6 O at 1.80 to 2.18 Å, where Nb had 6 O at 1.89 to 2.12 Å, and lies 0.4 Å off the site, and one O atom has moved 1.1 Å off its site. At a charge of +3, it has 5 O at 1.77 to 2.03 Å, where Nb had 6 O at 1.89 to 2.12 Å (of which 1 O is now 2.39 Å away), and lies 0.6 Å off the site, and one O atom has moved 1.5 Å off its site.", "These energies put the crystal 1 meV per atom above its competing phases of other formulas, which is within the functional's error, so it is taken as level with them, which narrows the chemical potentials' range or fixes them.", "At a charge of 0 the defect can capture an electron from the conduction-band bottom, which frees 4.00 eV. The atoms then move, by 2.3 amu^½ Å in mass-weighted distance, and give 1.32 eV to phonons, so the emission peaks at 2.68 eV. Of that relaxation, 0.37 eV is the correction for the cell's size, mostly for the ions' polarisation beyond it. The motion and its forces are only those within the cell. By the forces that set off that motion, the phonons' mean energy is 57 meV. That makes the band 0.65 eV wide at half its height in the cold, and 0.72 eV at 300 K. The classical barrier to capture and the Huang–Rhys factor are too sensitive to the small forces that were left on the initial structure to be given. Any error in HSE06's gap passes into these energies. This capture is at the level (0/−1), 1.03 eV above the valence-band top and 4.00 eV below the conduction-band bottom. That isn't among the levels above, since the state at a charge of 0 misses being stable by 0.26 eV where it comes nearest. In that state, with one unpaired electron and 68% of the atoms' spin on one O, it has 6 O at 1.84 to 2.11 Å, where Nb had 6 O at 1.89 to 2.12 Å. Stiff modes rule the phonons' mean energy, so a Huang–Rhys factor made from it would be a lower bound. The electron is taken from its band's edge, though by this method it first traps itself in this crystal, by 0.44 eV, which would lower the zero-phonon line by as much. In our tests in GaN, this method's emission peaks were 0.15 to 0.9 eV too low.", "The levels on the other sites are only for information, and are from r²SCAN's energies in the first supercell, counted from HSE06's valence-band top. On Nb2 it costs 0.02 eV less in mid-gap, and has (+3/−1) at 1.25 eV. On Nb1 it costs 0.06 eV more in mid-gap, and has (+3/+2) at 1.06 eV; (+2/−1) at 1.36 eV.", "The closed shell at a charge of +1 came out unstable beside a stable open one, from whose structure it wasn't started. So a lower form or spin of it may have been missed, and its energy and levels aren't settled.", "These numbers aren't settled, and are only for information. The charges that came out stable are +3, +2 and −1. With the Fermi level at the valence-band top, the formation energy came out at 0.54 eV at a charge of +1. Counted from the valence-band top, the runs put the level (+2/−1) at 1.29 eV.", "O₂ is taken as no richer than at 1000 K and 1 bar, and all else is at 0 K. With the Fermi level less than 0.64 eV above the valence-band top, or less than 2.01 eV below the conduction-band bottom, its energy is below zero, so it would form until it had pushed the Fermi level back.", "Its structure at a charge of +1 isn't described here, and may differ by bonds that are broken or made. This Ti has no valence electron left to give once the defect's charge is −1, so at +3 the further holes are on the host's atoms, some of which may have formed a new bond. Only the nearest neighbours are listed, so longer bonds may be left out. An element's sites are numbered in the order in which the structure lists them. In such a compound of Nb and Ta, HSE06's gap may be too wide as well as too narrow, and the levels' depths err with it. The edges' error also passes into the formation energies of charged states, and of those with a shallow or localised carrier."]}, "run_times": {"this_property": ["Our DFT code, r²SCAN single point, 7 runs: from 5 s (20 atoms, 49 k-points) to 1.7 min (80 atoms, 1 k-point, spin-polarised) on 4 vCPUs, summing to 6.8 min.", "Our DFT code, HSE06 single point with band energies (20 atoms, 32 k-points, bands at 6 k-points): 65 s on 16 vCPUs (AMD EPYC).", "Our DFT code, r²SCAN single point with band energies (20 atoms, 108 k-points, bands at 4 k-points): 17 s on 4 vCPUs (AMD EPYC).", "Our DFT code, r²SCAN DFPT Γ-point phonons, permittivity and Born charges with their ground state (20 atoms, 49 k-points, further k-points of its own for the field's response): 37 s on 16 vCPUs (AMD EPYC).", "pydefect, finite-size charge corrections, 93 runs: 2 to 4 s each on 4 vCPUs, summing to 3.4 min.", "Its runs, timed or not, include those on the perfect crystal, and any on an element, but not those behind its hull of competing phases."]}}